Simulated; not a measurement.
{"material": "amorphous SiO₂/largely crystalline HfO₂ with an oxide layer of 75% Ge and 25% Pr", "family": "dipole layers between amorphous silica and largely crystalline hafnia", "design": {"dopant": "Ge", "codopant": "Pr", "share": 25}, "added_cations_1e14_per_cm2": {"Ge": 5.44, "Pr": 1.81}, "method": "Learned potentials made this structure. NEP89 quenched the two films, and PET-MAD relaxed them, and then, with every mass set to 25 u, melted the middle of the stack at 5000 K, held it at 3200 K for 4.5 ps, cooled it to 1400 K in 9 ps and then to 100 K, and relaxed it. r²SCAN in our DFT code at 500 eV (PAW, Γ point, dipole correction) then relaxed it for up to 12 steps, towards 0.12 eV/Å. Atoms tagged 0 stayed where the potentials put them, and those tagged 2 moved as one body. The undoped stacks' and crystalline oxides' values were calculated beforehand in our DFT code, with the same PAW files. A threshold shift is the vacuum step of a blank, which is the same stack with a layer of HfO₂, less this stack's. The learned potential is poor for open 4f shells, so it melted La in place of Pr, and only the DFT relaxation tells the two apart. There Pr is trivalent, with its 4f electrons held in the core, so their levels are left out of the gap.", "check_against_measurements": "This method missed its check: for six elements, differences between mean shifts were 0.32 V off, where 0.25 was allowed and predicting no change gives 0.44. That supports a large change's direction, and not its size. The other quantities are unchecked. No measured shift was compared for Ge. No measured shift was compared for Pr.", "limits": "There is no silicon channel, gate metal or fixed charge, and the layer was put at the interface by hand. The potentials have no explicit long-range electrostatics. PET-MAD's energies favour large dipoles more than r²SCAN's do, so it probably exaggerates differences between layers. The slab's free faces can set its gap. The melt's height is fixed by an assumed volume for each oxide, which the added thickness mostly repeats.", "note": "This is one small glass. Its step scatters from glass to glass by 0.6 to 1.2 V, depending on the layer, so only the mean of many is a prediction. A state's shares are as our DFT code divides it among the atoms, and another division would give other shares.", "caution": "Some of these results are doubtful; see the notes after them.", "zero_of_the_shifts": "The blank only adds HfO₂ to HfO₂, which should shift nothing, yet its vacuum step lies 0.26 ± 0.05 V from that of the stack with no layer, for an unknown cause. So the zero of these shifts is unsure by about that much, and those from the blank were mostly more negative than the measured ones. This layer's mean shift is negative from the blank and positive from the stack with no layer, so the calculation doesn't show which way it moves a threshold.", "threshold_shift_of_all_cells_V": {"mean": -0.194, "standard_error": 0.071, "cells": 126, "mean_from_the_stack_with_no_layer": 0.079}, "r2SCAN": {"vacuum_step_hafnia_less_silica_eV": -1.093, "slab_gap_eV": 3.88, "highest_filled_state_shares": {"Si": 0.0, "O": 0.95, "Hf": 0.04, "Ge": 0.0, "Pr": 0.0}, "lowest_empty_state_shares": {"Si": 0.04, "O": 0.6, "Hf": 0.06, "Ge": 0.28, "Pr": 0.03}, "threshold_shift_V": -1.049, "largest_force_left_eV_per_angstrom": 0.077, "dopants": {"Ge": {"effective_coordination_number": 4.09, "oxygen_bond_angstrom": 1.766, "share_of_its_oxygens_on_Si": 0.33, "share_of_its_oxygens_on_Hf": 0.48}, "Pr": {"effective_coordination_number": 6.26, "oxygen_bond_angstrom": 2.456, "share_of_its_oxygens_on_Si": 0.29, "share_of_its_oxygens_on_Hf": 0.71}}, "Si_O_Si_bridges": 43, "oxygens_on_one_Si": 10, "O_O_bonds": 0}, "structure_from_the_learned_potentials": {"cell_angstrom": [10.5, 10.5, 29.0], "elements": "Si Si O O O Si O Si Si O O Si O O Si O O O O O O Si O O Si Si Si Si O O O Si O O O O Si O Si O O O O O Si O O O Si O O Si O Si O O Si O O O Si O Si O O O O O Si O Si O Hf O Hf O O O O O O O O O Hf Hf Hf Hf O O O O O O O Hf Hf Hf O O O O O Hf Hf O O O O Hf O Hf O O O Hf O Hf Hf O Hf O O Hf O O O O Hf Hf Hf O Hf O O O O O Hf O Hf O O O O O Ge O Ge Pr O O O O Pr Ge O O O Ge Ge O O O Ge O O", "tags": "11010011101110000100101101000010011000100000001101111100010111110011101111111111112121212122211211222122222122221212212212121221212111212111122211111111111111111111111", "positions_angstrom": [[8.436, 6.249, 12.269], [5.699, 7.521, 9.435], [6.332, 1.3, 5.131], [5.854, 3.995, 10.569], [5.314, 8.679, 8.339], [4.929, 1.329, 5.985], [3.767, 2.512, 10.995], [7.457, 4.182, 10.404], [0.365, 7.933, 12.1], [9.841, 3.925, 6.858], [7.387, 2.833, 14.26], [8.348, 3.541, 13.191], [3.749, 5.135, 11.842], [1.359, 10.039, 5.378], [8.41, 9.022, 7.325], [3.289, 8.158, 5.558], [5.456, 6.79, 6.355], [8.105, 3.246, 11.609], [3.045, 9.826, 7.571], [9.927, 9.384, 6.896], [4.464, 6.593, 9.871], [8.284, 3.799, 7.32], [1.943, 0.863, 10.095], [0.175, 8.756, 13.502], [10.483, 0.13, 6.023], [6.971, 8.803, 12.044], [7.74, 1.018, 5.906], [6.879, 6.454, 7.049], [4.402, 2.863, 6.065], [0.426, 1.409, 6.893], [0.516, 2.353, 11.529], [3.821, 6.833, 6.337], [3.861, 0.31, 5.295], [5.027, 3.39, 13.134], [9.813, 3.189, 13.709], [8.003, 7.577, 6.72], [0.567, 2.962, 7.285], [3.082, 6.84, 7.816], [0.573, 1.746, 10.047], [7.867, 2.301, 6.892], [8.279, 9.181, 8.917], [9.19, 0.723, 5.152], [6.716, 6.516, 8.668], [3.444, 5.372, 5.711], [4.472, 10.071, 8.344], [1.948, 3.514, 6.71], [7.977, 9.913, 11.4], [4.322, 0.05, 9.909], [2.856, 9.693, 5.941], [10.28, 5.641, 17.84], [9.807, 0.708, 9.829], [3.387, 5.79, 8.979], [6.205, 8.178, 10.788], [7.56, 2.876, 15.904], [8.104, 3.951, 8.912], [0.556, 2.949, 8.903], [3.469, 4.04, 6.66], [1.869, 7.289, 11.893], [7.447, 10.14, 6.687], [5.383, 0.888, 14.451], [4.629, 3.754, 11.647], [3.328, 0.312, 12.434], [2.254, 5.709, 11.55], [8.167, 10.065, 14.129], [3.98, 4.497, 8.166], [5.157, 0.792, 7.519], [2.109, 5.502, 9.927], [10.311, 8.828, 10.84], [3.361, 0.939, 10.895], [7.414, 4.981, 6.624], [9.121, 9.785, 10.223], [7.781, 7.612, 12.787], [7.66, 6.386, 19.792], [1.877, 2.74, 14.303], [7.811, 1.094, 19.749], [4.172, 7.794, 18.22], [9.677, 10.493, 19.588], [5.904, 5.292, 20.058], [7.691, 2.568, 18.433], [0.749, 8.165, 18.322], [1.467, 0.274, 17.786], [5.92, 2.533, 20.252], [2.436, 9.517, 23.86], [9.523, 2.509, 20.206], [2.434, 2.833, 22.335], [5.924, 9.092, 18.502], [5.934, 8.082, 22.34], [9.301, 8.916, 18.283], [4.184, 6.678, 21.854], [5.943, 7.828, 20.144], [9.436, 9.513, 23.865], [7.684, 9.2, 22.047], [2.434, 1.457, 23.807], [9.327, 7.808, 20.068], [2.232, 5.245, 19.435], [4.186, 0.168, 23.432], [1.301, 1.635, 16.263], [9.365, 3.884, 18.464], [2.435, 6.707, 23.81], [0.685, 9.2, 22.044], [0.688, 6.68, 21.853], [7.625, 7.638, 18.092], [0.684, 3.95, 22.042], [5.935, 2.834, 22.335], [7.686, 0.166, 23.433], [2.432, 4.265, 23.861], [7.683, 6.68, 21.854], [2.451, 2.651, 19.934], [4.184, 1.429, 21.851], [7.685, 5.417, 23.433], [0.687, 1.428, 21.849], [9.435, 2.833, 22.334], [1.294, 4.81, 12.464], [5.936, 4.262, 23.864], [5.994, 0.016, 20.008], [4.184, 5.417, 23.435], [7.686, 1.429, 21.85], [2.548, 9.151, 18.633], [0.686, 5.416, 23.432], [9.435, 6.704, 23.807], [0.744, 1.282, 19.609], [4.185, 3.951, 22.046], [2.473, 7.735, 20.194], [9.435, 8.083, 22.338], [2.462, 0.032, 20.099], [4.188, 9.203, 22.043], [9.435, 1.453, 23.803], [0.242, 2.446, 17.958], [2.436, 8.083, 22.337], [4.273, 1.136, 19.753], [0.686, 0.168, 23.431], [7.859, 5.69, 10.886], [4.142, 6.426, 19.686], [7.581, 5.1, 18.18], [5.934, 9.511, 23.869], [2.342, 3.415, 16.867], [9.436, 4.263, 23.862], [7.537, 1.282, 16.229], [5.986, 3.794, 18.621], [8.83, 3.784, 16.315], [0.537, 6.457, 19.559], [5.936, 1.451, 23.802], [7.686, 3.951, 22.044], [5.932, 6.702, 23.81], [6.199, 3.613, 16.431], [4.284, 4.962, 18.175], [6.848, 0.148, 15.13], [4.268, 10.267, 18.206], [3.818, 0.027, 14.111], [8.129, 6.194, 16.136], [6.182, 9.235, 16.008], [9.983, 6.58, 12.129], [9.386, 5.22, 20.108], [5.869, 9.128, 13.203], [4.219, 3.177, 15.169], [9.741, 9.556, 14.78], [0.029, 0.5, 15.281], [5.96, 6.634, 15.103], [8.178, 5.171, 13.462], [5.413, 8.185, 14.71], [0.883, 3.214, 12.99], [3.764, 8.82, 14.615], [3.03, 0.856, 15.44], [7.664, 10.161, 18.236], [2.907, 3.785, 18.496], [9.376, 8.505, 16.156], [4.34, 2.504, 18.252]]}, "structure_after_r2SCAN": {"cell_angstrom": [10.5, 10.5, 29.0], "elements": "Si Si O O O Si O Si Si O O Si O O Si O O O O O O Si O O Si Si Si Si O O O Si O O O O Si O Si O O O O O Si O O O Si O O Si O Si O O Si O O O Si O Si O O O O O Si O Si O Hf O Hf O O O O O O O O O Hf Hf Hf Hf O O O O O O O Hf Hf Hf O O O O O Hf Hf O O O O Hf O Hf O O O Hf O Hf Hf O Hf O O Hf O O O O Hf Hf Hf O Hf O O O O O Hf O Hf O O O O O Ge O Ge Pr O O O O Pr Ge O O O Ge Ge O O O Ge O O", "tags": "11010011101110000100101101000010011000100000001101111100010111110011101111111111112121212122211211222122222122221212212212121221212111212111122211111111111111111111111", "positions_angstrom": [[8.514, 6.231, 12.111], [5.702, 7.521, 9.433], [6.332, 1.3, 5.131], [5.829, 3.857, 10.497], [5.314, 8.679, 8.339], [4.929, 1.329, 5.985], [3.702, 2.451, 10.985], [7.414, 4.138, 10.368], [0.422, 7.915, 11.84], [9.841, 3.925, 6.858], [7.451, 2.816, 14.035], [8.498, 3.505, 13.058], [3.708, 5.045, 11.741], [1.359, 10.039, 5.378], [8.41, 9.022, 7.325], [3.289, 8.158, 5.558], [5.456, 6.79, 6.355], [8.206, 3.236, 11.49], [3.045, 9.826, 7.571], [9.927, 9.384, 6.896], [4.46, 6.597, 9.873], [8.284, 3.799, 7.32], [1.943, 0.797, 9.965], [0.2, 8.648, 13.273], [10.483, 0.13, 6.023], [7.078, 8.773, 12.0], [7.74, 1.018, 5.906], [6.879, 6.454, 7.049], [4.402, 2.863, 6.065], [0.426, 1.409, 6.893], [0.625, 2.296, 11.456], [3.821, 6.833, 6.337], [3.861, 0.31, 5.295], [5.062, 3.388, 13.069], [9.915, 3.03, 13.606], [8.003, 7.577, 6.72], [0.567, 2.962, 7.285], [3.082, 6.84, 7.816], [0.596, 1.713, 9.976], [7.867, 2.301, 6.892], [8.279, 9.181, 8.917], [9.19, 0.723, 5.152], [6.716, 6.516, 8.668], [3.444, 5.372, 5.711], [4.472, 10.071, 8.344], [1.948, 3.514, 6.71], [8.066, 9.89, 11.354], [4.345, 0.032, 9.898], [2.856, 9.693, 5.941], [10.379, 5.605, 17.489], [9.78, 0.76, 9.755], [3.392, 5.789, 8.97], [6.27, 8.161, 10.765], [7.641, 2.841, 15.669], [8.104, 3.951, 8.912], [0.556, 2.949, 8.903], [3.469, 4.04, 6.66], [1.924, 7.266, 11.756], [7.447, 10.14, 6.687], [5.396, 0.828, 14.235], [4.611, 3.677, 11.596], [3.255, 0.19, 12.331], [2.24, 5.669, 11.467], [8.213, 10.019, 13.912], [3.98, 4.497, 8.166], [5.157, 0.792, 7.519], [2.08, 5.465, 9.852], [10.443, 8.911, 10.641], [3.321, 0.883, 10.834], [7.414, 4.981, 6.624], [9.168, 9.814, 10.151], [7.91, 7.579, 12.73], [7.771, 6.356, 19.445], [2.008, 2.679, 14.124], [7.924, 1.044, 19.398], [4.296, 7.754, 17.843], [9.787, 10.443, 19.289], [6.014, 5.26, 19.725], [7.798, 2.532, 18.097], [0.866, 8.111, 17.982], [1.512, 0.21, 17.475], [6.018, 2.482, 19.893], [2.556, 9.457, 23.497], [9.63, 2.462, 19.862], [2.553, 2.773, 21.971], [6.043, 9.063, 18.146], [6.053, 8.022, 21.977], [9.429, 8.878, 17.976], [4.304, 6.618, 21.491], [6.051, 7.781, 19.782], [9.555, 9.453, 23.502], [7.803, 9.14, 21.684], [2.553, 1.397, 23.444], [9.448, 7.763, 19.731], [2.326, 5.202, 19.115], [4.306, 0.108, 23.069], [1.318, 1.606, 15.974], [9.469, 3.84, 18.16], [2.554, 6.647, 23.446], [0.804, 9.14, 21.681], [0.807, 6.619, 21.49], [7.759, 7.6, 17.761], [0.804, 3.89, 21.678], [6.054, 2.774, 21.971], [7.805, 0.106, 23.07], [2.551, 4.205, 23.498], [7.802, 6.62, 21.491], [2.568, 2.601, 19.597], [4.303, 1.369, 21.487], [7.804, 5.357, 23.07], [0.806, 1.368, 21.486], [9.554, 2.773, 21.971], [1.23, 4.842, 12.409], [6.055, 4.202, 23.5], [6.107, -0.021, 19.642], [4.303, 5.357, 23.072], [7.805, 1.369, 21.487], [2.66, 9.11, 18.271], [0.805, 5.356, 23.069], [9.554, 6.644, 23.444], [0.851, 1.212, 19.282], [4.304, 3.891, 21.683], [2.605, 7.695, 19.83], [9.554, 8.023, 21.975], [2.578, -0.019, 19.746], [4.307, 9.143, 21.68], [9.554, 1.393, 23.44], [0.318, 2.384, 17.645], [2.555, 8.023, 21.974], [4.383, 1.089, 19.389], [0.805, 0.108, 23.067], [7.683, 5.656, 10.884], [4.267, 6.408, 19.328], [7.702, 5.052, 17.874], [6.053, 9.451, 23.505], [2.39, 3.385, 16.589], [9.555, 4.203, 23.498], [7.574, 1.246, 15.964], [6.091, 3.773, 18.308], [8.937, 3.731, 16.033], [0.652, 6.417, 19.209], [6.055, 1.391, 23.438], [7.805, 3.891, 21.681], [6.051, 6.642, 23.446], [6.299, 3.606, 16.173], [4.374, 4.92, 17.853], [6.882, 0.106, 14.878], [4.372, 10.234, 17.858], [3.84, -0.081, 13.966], [8.336, 6.141, 15.866], [6.232, 9.229, 15.831], [9.993, 6.598, 11.653], [9.513, 5.182, 19.775], [5.949, 9.079, 13.131], [4.294, 2.984, 15.11], [9.795, 9.498, 14.514], [0.097, 0.439, 14.975], [6.125, 6.597, 14.967], [8.479, 5.155, 13.342], [5.473, 8.103, 14.602], [0.97, 3.194, 12.878], [3.819, 8.715, 14.483], [3.08, 0.76, 15.288], [7.803, 10.121, 17.903], [2.999, 3.756, 18.19], [9.474, 8.424, 15.862], [4.445, 2.464, 17.877]]}, "notes_on_the_results": {"known_limit": "Where our DFT code holds a lanthanide's 4f shell in the core, it uses pslibrary's PAW files with an added f projector. That projector was set by agreement with VASP, so a repeat in VASP isn't wholly independent. "}, "run_times": ["melt and quench of 2 cells with the learned potential PET-MAD, 64 runs (167 atoms): 2,354 to 7,652 s each on 4 vCPUs (AMD EPYC, Intel Xeon).", "r²SCAN relaxation in our DFT code, 128 runs (167 atoms): 115 to 1,089 s each on 16 vCPUs (AMD EPYC, Intel Xeon).", "HSE06 single point in our DFT code, 4 runs (167 atoms): 449 to 905 s each on 16 vCPUs (AMD EPYC, Intel Xeon)."]}